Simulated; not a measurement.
{"formula": "BaSrCdSbP", "space_group": "Cmc2_1", "property": "Bader charges", "method": {"name": "r²SCAN+rVV10, with Bader's analysis of the density", "program": "our DFT code", "known_error": "In our tests on over 100 crystals, our DFT code's and VASP's mean charges of an element differed by 0.01 e in the median, and by about 0.3 e at most, in perchlorates, where our DFT code's match a calculation with all the electrons."}, "notes": ["A Bader charge is not an oxidation state: in a salt it's usually smaller, and in an alloy it also counts how the atoms share the space.", "Our own script averages the atoms' charges, and gives any maximum of the density on a bond between two like atoms of a non-metal or metalloid to those atoms.", "The values leave out spin–orbit coupling.", "The remaining notes are on the crystal's structure and ground state.", "Without spin–orbit coupling, a narrow gap in r²SCAN+rVV10 of a compound of Sb, Te, Hg or Tl can be too wide as well as too narrow."], "values": {"mean_charges_e": {"Ba": 1.33, "Sr": 1.39, "Cd": 0.24, "Sb": -1.47, "P": -1.49}, "mean_basin_volumes_Å3": {"Ba": 30.7, "Sr": 20.2, "Cd": 23.9, "Sb": 46.5, "P": 37.1}}, "structure": {"cell": {"a": 4.592, "b": 17.256, "c": 7.998}, "sites": [["Ba", "4a", 0, 0.2209, 0], ["Sr", "4a", 0, 0.034, 0.3765], ["Cd", "4a", 0, 0.4073, 0.2124], ["Sb", "4a", 0, 0.4291, 0.5847], ["P", "4a", 0, 0.1621, 0.6253]], "relaxed_in": "r²SCAN+rVV10", "starting_structure": "a calculated one from the Open Quantum Materials Database"}, "ground_state": {"method": "r²SCAN+rVV10", "program": "our DFT code", "energy_above_hull_meV_per_atom": 6, "magnetic_order": "none"}, "run_times": {"this_property": ["Our DFT code, r²SCAN+rVV10 single point with Bader charges (10 atoms, 144 k-points): 69 s on 4 vCPUs (Intel Xeon)."]}}